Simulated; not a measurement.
{"formula": "CsLiTiCl6", "space_group": "P312", "property": "effective masses", "method": {"name": "r²SCAN+rVV10 without spin–orbit coupling or phonons, as the bare bands' conductivity masses, averaged over each edge's carriers at 300 K", "program": "The DFT code and BoltzTraP2 26.3.1"}, "notes": ["A carrier's mass is the harmonic mean over directions.", "The distance to the next band is the least at one k-point, among the states within 0.1 eV of the edge.", "Coordinates of k are in the reciprocal axes of the conventional cell.", "The remaining notes are on the crystal's structure and ground state.", "The gap of a halide in r²SCAN+rVV10 is typically 25 to 35% too narrow, by our tests."], "caution": "Some of these results are doubtful; see the notes after them.", "values": {"electron_mass_mₑ": 11, "electron_masses_by_direction_mₑ": {"in the ab plane": 7.8, "along c": 42}, "electron_density_of_states_mass_mₑ": 15, "effective_density_of_conduction_states_at_300_K_per_cm3": 1.4e+21, "conduction_bottom_at": "Γ", "distance_to_the_next_conduction_band_eV": 0.0, "hole_mass_mₑ": 9.6, "hole_masses_by_direction_mₑ": {"in the ab plane": 7.0, "along c": 41}, "hole_density_of_states_mass_mₑ": 13, "effective_density_of_valence_states_at_300_K_per_cm3": 1.2e+21, "valence_top_at": "near k = (0.33, 0.33, 0.4)", "distance_to_the_next_valence_band_eV": 0.0}, "structure": {"cell": {"a": 6.338, "c": 7.719}, "sites": [["Cs", "1a", 0, 0, 0], ["Li", "1d", "1/3", "2/3", 0.5], ["Ti", "1f", "2/3", "1/3", 0.5], ["Cl", "6l", 0.3773, 0.0202, 0.6766]], "relaxed_in": "r²SCAN+rVV10", "starting_structure": "a calculated one from the Alexandria database"}, "ground_state": {"method": "r²SCAN+rVV10", "program": "dft", "energy_above_hull_meV_per_atom": 56, "magnetic_order": "none"}, "notes_on_the_results": {"notes": ["HSE06 puts the conduction bottom at M, so the electrons' masses may differ from these."], "on_the_method": {"known_error": "We have no test on bands as narrow as its electrons' and holes', whose masses depend strongly on the functional, and whose real carriers often hop as small polarons."}}, "run_times": {"this_property": ["r²SCAN+rVV10 single point with band energies, 2 runs (9 atoms, 48 k-points): 8 s (bands at 3 k-points) and 17 s (bands at 40 k-points) on 4 vCPUs (Intel Xeon).", "r²SCAN+rVV10 single point with band energies, 3 runs (9 atoms, 48 k-points): from 14 s (bands at 227 k-points) to 24 s (bands at 320 k-points) on 16 vCPUs (Intel Xeon), summing to 60 s.", "BoltzTraP2, band interpolation and Boltzmann transport (9 atoms, 8 bands, 230 irreducible k-points): 6 s on 4 vCPUs (AMD EPYC).", "Together these used 18 vCPU-minutes."]}}